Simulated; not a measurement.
{"title": "Further dissociation, on bare Co(0001): first WF₆ dissociates at its bond to F; then the fragment gives F to the face; and in this step the fragment gives F to the face", "sort": "further dissociation", "process": "Steps of this sort occur in chemical vapour and atomic layer deposition. These molecules and this surface are one of many combinations that were calculated for comparison, and need not be a working process.", "equation": "WF₄* → WF₃* + F*", "notation": "A star marks what is bound to the surface.", "surface": "bare Co(0001), carrying the product of WF₆ → WF₅* + F*, and then of WF₅* → WF₄* + F*. Its W atom is bonded to five Co of the face's own", "molecules": ["WF₆, tungsten hexafluoride"], "series": [{"series": "on several surfaces: first WF₆ dissociates at its bond to F; then the fragment gives F to the face; and in this step the fragment gives F to the face", "what_changes": "the surface", "here": "bare Co(0001)"}, {"series": "on bare Co(0001): WF₆ loses one F after another, the first as it arrives from the gas", "what_changes": "the number of ligands already lost", "here": 2}], "method": {"slab": "The slab was cut from the bulk crystal, with 4 atomic layers. The lowest 2 are held at the bulk's places. The cell has r²SCAN+rVV10's own lattice constants. For this record DFT relaxed all but the 32 held atoms of the slab's 71 (Co₆₄WF₆), in a periodic cell of 9.85 by 9.85 Å at 120° (0.84 nm²) that is 22.5 Å high.", "dft": "Plane-wave PAW DFT in our DFT code, with a cutoff of 570 eV (around which the plane waves fade out), a 3×3 mesh of k-points shifted from Γ by 0.5 and 0.5 of a step, Gaussian smearing of 0.2 eV and a dipole correction. Structures were converged on r²SCAN+rVV10's own forces, to 0.03 eV/Å unless a doubt says otherwise, by our optimiser, in which a learned potential only chooses the next point. Each energy is then a single point with a search for lower electronic states, magnetic ones included. That search keeps the metal's magnetic order.", "search": "Paths were searched with the potential PET-MAD (PET-MAD-S 1.6, learned from r²SCAN without spin), with D3(BJ) added. From 12 choices of reacting atoms it relaxed 224 poses with the bonds half made, tried to climb from 32 of them to saddles, and drove the bonds from 20 other starts, and found 37 paths, repeats included. The choices were of these sorts: towards a Co atom bonded to nine Co, one F and one W; towards a Co atom bonded to nine Co and one F; towards a Co atom bonded to nine Co and one W; towards a Co atom bonded to nine Co. A second learned potential made 156 further searches for saddles. 4 of the lowest paths were then tried in DFT. The record gives one that runs downhill from the gas if there is one, and otherwise the lowest, preferring those without side reactions. Each saddle has a negative curvature in DFT, and was followed down on both sides. A lower path, or another reaction altogether, may exist.", "zero_point_terms": "They are harmonic, from the vibrations of 8 atoms at and around the reacting bonds, with all the others held. Each is for r²SCAN+rVV10's own states, and needn't suit a method whose value is between others.", "warnings": "The optimiser's points go through the program's interface for dynamics, which can warn of a trajectory's energy whenever the search jumps to an unrelated structure. A real change of electronic state at a given structure shows against its single point, and is then listed as a doubt."}, "known_errors": ["This sort of step hasn't been checked against measurements. Where 17 of our saddles' energies from the gas were set against experiments, mostly for small molecules on silicon and metals, r²SCAN+rVV10 was off by 0.38 eV on average (70% of their mean size), and too low in 16. On the same structures the error was 0.30 eV (55%) in rev-vdW-DF2, 0.28 eV (51%) in RPBE.", "In 97 random steps of this kind, searched with one potential, a second search with twice the tries found a path more than 0.1 eV lower, or one with no barrier, in 16, where barriers averaged 0.9 eV. Three slower ones hadn't ended, and neither search can find a mechanism that wasn't among its routes.", "On our structures, mostly of non-metals, VASP's single points repeated 133 of r²SCAN+rVV10's barriers to 0.008 eV on average (1% of their mean size), and 159 reaction energies to 0.012 eV (1%). A finer k-mesh moved such values by under 0.01 eV on average (under 1%), and by 0.17 eV at most.", "Energies are electronic ones, extrapolated to no smearing, with no zero-point, thermal or entropy terms and no spin–orbit coupling. They hold for this slab and coverage, and the slab's size wasn't varied for this case."], "doubts": ["Some of these results are doubtful; see the notes after them."], "reacting_bonds": {"site_and_mechanism": "towards a Co atom bonded to nine Co, one F and one W", "bonds_to_break": ["W65–F67"], "pairs_that_the_search_drew_together": ["F67–Co60"]}, "outcome": "One saddle was found on the path.", "values": [{"quantity": "barrier", "definition": "The energy of the saddle less that of the surface before the step. The path itself starts 0.45 eV above the latter, and no barrier between those two was calculated.", "eV": {"rev-vdW-DF2": 1.2, "RPBE": 1.06}, "zero_point_term_to_add_eV": {"r²SCAN+rVV10": -0.05}}, {"quantity": "reverse barrier", "definition": "The energy of the saddle less that of the path's end.", "eV": {"r²SCAN+rVV10": 0.22, "rev-vdW-DF2": 0.16, "RPBE": 0.11}, "agreement": "The slab's 2 methods with dispersion span 0.06 eV, or 27% of r²SCAN+rVV10's value.", "zero_point_term_to_add_eV": {"r²SCAN+rVV10": -0.01}}, {"quantity": "reaction energy", "definition": "The energy of the path's end less that of the surface before the step. It's negative where the step releases energy. The product is the minimum in which this path ends, and may not be the lowest.", "eV": {"r²SCAN+rVV10": 1.33, "rev-vdW-DF2": 1.04, "RPBE": 0.95}, "zero_point_term_to_add_eV": {"r²SCAN+rVV10": -0.04}}, {"quantity": "reaction energy to the lowest product found", "definition": "The same equation's energy, to the lowest product of a separate search over sites and conformers, which a learned potential proposed and DFT relaxed. No path to that product was calculated. This case's series take this value. Its route or site, before it relaxed: towards a Co atom bonded to nine Co. In it W65 is bonded to F71, F69, F67, Co58, Co53, Co57 and Co54; F68 is bonded to Co55, Co51 and Co56.", "eV": {"r²SCAN+rVV10": 0.85, "rev-vdW-DF2": 0.86, "RPBE": 0.91}}], "rate_constants": {"about": "log₁₀ of rates in s⁻¹ over one saddle at one site, by harmonic transition-state theory. Each takes its method's energies, and r²SCAN+rVV10's quantum vibrations of the atoms that the zero-point terms cover, with those under 50 cm⁻¹ raised to that. The spread is that of the methods with dispersion. It isn't the whole error, since tunnelling, other paths, anharmonic motion and the other atoms' entropy are left out. None is given where a barrier is too low for the theory, or from a molecule that the method binds by under 3kT. They haven't been checked against measurements, and aren't rates of growth or etching.", "tables": [{"of": "From the surface before the step over the saddle.", "rates": [{"celsius": 100, "log10_per_second": {"r²SCAN+rVV10": -7.1, "rev-vdW-DF2": -2.4, "RPBE": -0.5}, "spread_in_decades": 4.7}, {"celsius": 200, "log10_per_second": {"r²SCAN+rVV10": -2.7, "rev-vdW-DF2": 1.0, "RPBE": 2.5}, "spread_in_decades": 3.7}, {"celsius": 300, "log10_per_second": {"r²SCAN+rVV10": 0.1, "rev-vdW-DF2": 3.2, "RPBE": 4.4}, "spread_in_decades": 3.1}, {"celsius": 400, "log10_per_second": {"r²SCAN+rVV10": 2.1, "rev-vdW-DF2": 4.8, "RPBE": 5.8}, "spread_in_decades": 2.7}]}, {"of": "Backwards from the path's end over the saddle.", "rates": [{"celsius": 100, "log10_per_second": {"r²SCAN+rVV10": 9.4, "rev-vdW-DF2": 10.2, "RPBE": 10.9}, "spread_in_decades": 0.8}, {"celsius": 200, "log10_per_second": {"r²SCAN+rVV10": 10.0, "rev-vdW-DF2": 10.7, "RPBE": 11.2}, "spread_in_decades": 0.7}, {"celsius": 300, "log10_per_second": {"r²SCAN+rVV10": 10.5, "rev-vdW-DF2": 11.0, "RPBE": 11.4}, "spread_in_decades": 0.5}, {"celsius": 400, "log10_per_second": {"r²SCAN+rVV10": 10.7, "rev-vdW-DF2": 11.2, "RPBE": 11.5}, "spread_in_decades": 0.5}]}]}, "states": {"about": "All of these are r²SCAN+rVV10's, unless a key names another method. An atom's number is its place in the cell, and a bonded neighbour is any atom within about 1.3 times the sum of the covalent radii, which at a saddle can be a mere contact. Energies count from the surface before the step, with any arriving gas far away. An imaginary wavenumber is from DFT's curvature along a direction that the optimiser's model gave, so its size is a lower limit. Atoms' moments are Hirshfeld's. A d band's centre is taken from 10 eV below the Fermi level to 5 eV above. The dipole is the whole cell's, and is positive where its positive end is on top.", "in_order": [{"state": "the surface before the step", "is": "a minimum", "energy_eV": 0.0, "lengths_Å": {"W65–F67": 1.91, "F67–Co60": 3.26}, "bonded_neighbours_Å": {"Co60": "F70 2.00, 9 Co at 2.41 to 2.57", "W65": "F68 1.85, F69 1.85, F71 1.91, F67 1.91, Co56 2.21, Co53 2.90, Co57 2.90", "F67": "W65 1.91, Co57 2.21"}, "bader_charges_e": {"Co60": 0.25, "W65": 2.31, "F67": -0.67}, "moments_muB": {"cell": 115.17, "Co60": 1.94, "W65": -0.26, "F67": 0.0}, "work_function_eV": 5.42, "d_band_centres_from_the_fermi_level_eV": {"Co60": -1.94, "W65": -1.38}, "cell's_moment_by_method_muB": {"r²SCAN+rVV10": 115.2, "rev-vdW-DF2": 106.1, "RPBE": 107.2}, "dipole_e_Å": -0.12}, {"state": "the path's start", "is": "a minimum", "energy_eV": 0.45, "lengths_Å": {"W65–F67": 1.91, "F67–Co60": 3.42}, "other_bonds_since_the_reactants": "Co49–F70, Co51–W65, Co53–F66, Co55–W65, Co55–F68 and Co56–F67 formed, and Co53–W65, Co53–F71, Co56–W65, Co57–W65, Co57–F67, Co60–F70 and Co64–F66 parted"}, {"state": "the saddle", "is": "a saddle", "lengths_Å": {"W65–F67": 2.81, "F67–Co60": 2.03}, "imaginary_wavenumber_per_cm": 39, "bonded_neighbours_Å": {"Co60": "F67 2.03, 9 Co at 2.38 to 2.57", "W65": "F71 1.84, F69 1.85, F68 1.87, Co51 2.38, Co55 2.51, Co56 2.63", "F67": "Co60 2.03, Co56 2.07, Co57 2.11"}, "bader_charges_e": {"Co60": 0.23, "W65": 2.08, "F67": -0.72}, "moments_muB": {"cell": 114.56, "Co60": 1.92, "W65": -0.79, "F67": 0.09}, "work_function_eV": 5.62, "dipole_e_Å": -0.22, "other_bonds_since_the_reactants": "Co49–F70, Co51–W65, Co53–F66, Co55–W65 and Co56–F67 formed, and Co53–W65, Co53–F71, Co57–W65, Co60–F70 and Co64–F66 parted"}, {"state": "the path's end", "is": "a minimum", "energy_eV": 1.33, "lengths_Å": {"W65–F67": 3.46, "F67–Co60": 2.03}, "bonded_neighbours_Å": {"Co60": "F67 2.03, 9 Co at 2.39 to 2.57", "W65": "F71 1.86, F69 1.86, F68 1.87, Co55 2.38, Co51 2.38, Co50 2.73, Co56 3.07", "F67": "Co57 2.01, Co60 2.03, Co56 2.03"}, "bader_charges_e": {"Co60": 0.24, "W65": 1.99, "F67": -0.71}, "moments_muB": {"cell": 115.03, "Co60": 1.93, "W65": -0.65, "F67": 0.11}, "work_function_eV": 5.56, "dipole_e_Å": -0.19, "other_bonds_since_the_reactants": "Co49–F70, Co50–W65, Co51–W65, Co53–F66, Co55–W65 and Co56–F67 formed, and Co53–W65, Co53–F71, Co56–W65, Co57–W65, Co60–F70 and Co64–F66 parted"}]}, "structures": {"about": "Positions in Å of the reacting groups and the atoms that hold them, with the vacuum along +z. The slab is periodic in its plane, so two bonded atoms may be printed a cell apart. The minima and saddles are r²SCAN+rVV10's.", "the path's start": "Co50 0.00 2.87 11.94; Co51 -1.28 4.96 12.04; Co55 1.27 4.95 12.05; Co56 0.05 7.13 12.05; Co57 1.24 9.27 11.93; Co60 2.44 7.11 11.93; W65 -0.71 5.25 14.15; F67 -0.08 7.05 14.25; F68 1.17 4.87 14.26; F69 -0.93 3.59 14.93; F71 -2.23 5.84 14.99", "the saddle": "Co50 0.00 2.89 11.96; Co51 -1.25 4.95 11.99; Co55 1.23 4.95 12.00; Co56 -0.02 7.08 12.04; Co57 1.23 9.27 12.04; Co60 2.48 7.05 12.01; W65 -0.14 5.39 14.05; F67 1.28 7.75 13.50; F68 1.45 4.84 14.87; F69 -1.11 4.03 14.86; F71 -0.73 6.89 14.96", "the path's end": "Co50 0.00 2.86 12.01; Co51 -1.26 4.98 12.01; Co55 1.25 4.94 12.01; Co56 -0.02 7.08 12.06; Co57 1.24 9.31 12.02; Co60 2.47 7.06 12.01; W65 -0.01 4.71 14.02; F67 1.26 7.87 13.43; F68 1.53 5.16 14.99; F69 -0.15 2.94 14.57; F71 -0.85 6.15 14.83"}, "notes_on_the_results": {"doubts": ["The path's start lies 0.45 eV above the surface before the step. No path up to it was converged, so a higher saddle may lie there."]}, "run_times": ["search for the lowest product with the learned potential PET-MAD and D3(BJ), 3 runs (71 atoms): 324 to 437 s each on 16 vCPUs (AMD EPYC).", "first guesses at the step's saddles with the learned potential PET-MAD and D3(BJ), 3 runs (71 atoms): 250 to 421 s each on 16 vCPUs (AMD EPYC, Intel Xeon).", "relaxations with a learned potential, and not DFT, 3 runs (71 atoms): 21 to 53 s each on one shared H100.", "checks of the proposed structures with the learned potential PET-MAD and D3(BJ), 4 runs (71 atoms): 18 to 154 s each on 8 vCPUs (AMD EPYC, Intel Xeon).", "r²SCAN+rVV10 relaxation in our DFT code, with the learned potential PET-OMat choosing the steps (64 atoms): 610 s on 16 vCPUs (AMD EPYC).", "r²SCAN+rVV10 single point in our DFT code, with a search for lower electronic states, 18 runs (64 to 71 atoms): 403 to 1,503 s each on 16 vCPUs (AMD EPYC, AMD EPYC 9755, Intel Xeon, Intel Xeon 6975P-C).", "r²SCAN+rVV10 relaxation of a molecule in our DFT code, with the learned potential PET-MAD choosing the steps (7 atoms): 19 s on 8 vCPUs (AMD EPYC).", "r²SCAN+rVV10 single point of a molecule in our DFT code, with a search for lower electronic states (7 atoms): 31 s on 8 vCPUs (AMD EPYC).", "r²SCAN+rVV10 relaxation in our DFT code, with the learned potential PET-MAD choosing the steps, 14 runs (71 atoms): 543 to 3,411 s each on 16 vCPUs (AMD EPYC, Intel Xeon).", "search for the step's paths with the learned potential PET-MAD and D3(BJ) (71 atoms): 2,825 s on 16 vCPUs (AMD EPYC).", "searches for saddles and their ends with a learned potential, and not DFT, 3 runs (71 atoms): 24 to 145 s each on one shared H100.", "turning groups about their bonds, with no energies: 2 s on 4 vCPUs (AMD EPYC).", "r²SCAN+rVV10 search for saddles and their ends in our DFT code, with the learned potential PET-MAD choosing the steps (71 atoms): 41,032 s on 16 vCPUs (Intel Xeon).", "rev-vdW-DF2 single point in our DFT code, with a search for lower electronic states, 2 runs (71 atoms): 312 to 653 s each on 16 vCPUs (Intel Xeon, Intel Xeon 6975P-C).", "RPBE single point in our DFT code, with a search for lower electronic states, 2 runs (71 atoms): 259 to 301 s each on 16 vCPUs (AMD EPYC, Intel Xeon 6975P-C).", "rev-vdW-DF2 single points on 2 structures in our DFT code, with a search for lower electronic states (71 atoms): 634 s on 16 vCPUs (Intel Xeon 6975P-C).", "RPBE single points on 2 structures in our DFT code, with a search for lower electronic states (71 atoms): 626 s on 16 vCPUs (Intel Xeon 6975P-C).", "r²SCAN+rVV10 force constants by finite differences in our DFT code, 3 runs (71 atoms): 2,462 to 4,911 s each on 16 vCPUs (AMD EPYC, Intel Xeon 6975P-C)."]}